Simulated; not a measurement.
{"formula": "V3MoB4", "space_group": "Pmm2", "property": "relaxed structure and formation energy", "method": {"name": "r²SCAN", "program": "dft", "known_error": "On alloys and other crystals with few anions or none in our tests, it missed measured formation enthalpies by 0.05 eV per atom and volumes by 1.5% on average. Its competing phases and elements may have used any of our builds. Put on one zero, their energies agreed within 0.13 meV per atom in nine of ten, but about one magnetic run in fifty ended in another state."}, "notes": ["A learned potential took the relaxation's first steps, and DFT finished it. No distortion of lower symmetry was looked for, except any that an order of spins or orbitals brings, so the crystal may be unstable against one.", "The hull is built from a list of measured and predicted phases of these elements, in the same method. Most of those were relaxed by a learned potential and then loosely by DFT, which in a few left the potential's cell as it was.", "In our tests the cohesive energies of 22 transition metals missed by 0.4 eV per atom on average, and a compound carries its elements' errors in proportion.", "The states at the Fermi level are averaged over about 0.1 eV.", "A label such as V1 counts that element's sites, in the structure's order.", "The formation energy is relative to bcc V, bcc Mo and α-rhombohedral B.", "Our list of phases has no other structure of this formula, so none was compared."], "structure": {"cell": {"a": 2.993, "b": 3.07, "c": 8.113}, "sites": [["V", "1a", 0, 0, 0], ["V", "1b", 0, 0.5, 0.4912], ["V", "1c", 0.5, 0, 0.2877], ["Mo", "1d", 0.5, 0.5, 0.7905], ["B", "1a", 0, 0, 0.6964], ["B", "1b", 0, 0.5, 0.2067], ["B", "1c", 0.5, 0, 0.5712], ["B", "1d", 0.5, 0.5, 0.0833]], "relaxed_in": "r²SCAN", "before_relaxation": {"source": "a guess, made by putting other elements into another crystal's structure, and relaxing or resizing it with learned potentials", "space_group": "Pmm2", "cell": {"a": 2.996, "b": 3.068, "c": 8.131}, "sites": [["V", "1a", 0, 0, 0], ["V", "1b", 0, 0.5, 0.4915], ["V", "1c", 0.5, 0, 0.2882], ["Mo", "1d", 0.5, 0.5, 0.7907], ["B", "1a", 0, 0, 0.6965], ["B", "1b", 0, 0.5, 0.2068], ["B", "1c", 0.5, 0, 0.5714], ["B", "1d", 0.5, 0.5, 0.0841]]}}, "values": {"formation_energy_eV_per_atom": -0.828, "energy_above_hull_meV_per_atom": 0, "cohesive_energy_eV_per_atom": 6.38, "band_gap_eV": 0.0, "states_at_fermi_level_per_eV_per_atom": 0.38, "unenhanced_sommerfeld_coefficient_mJ_per_K2_per_mol_of_atoms": 0.89, "density_g_per_cm3": 6.51, "volume_Å3_per_atom": 9.32, "magnetic_order": "none", "dimensions_of_bonding": 3, "is_polar": true, "nearest_neighbours_Å": {"B–B": 1.8, "V–B": 2.24, "Mo–B": 2.28}, "neighbours": {"V1": "7 B (4 at 2.25, 2 at 2.27 and 1 at 2.46 Å), 4 Mo at 2.74 Å and 6 V (2 at 2.77, 2 at 2.99 and 2 at 3.07 Å)", "V2": "7 B (4 at 2.24, 2 at 2.26 and 1 at 2.31 Å), 8 V (4 at 2.71, 2 at 2.99 and 2 at 3.07 Å) and 2 Mo at 2.85 Å", "V3": "7 B (4 at 2.24, 2 at 2.26 and 1 at 2.30 Å) and 10 V at 2.71 to 3.07 Å", "Mo": "7 B (4 at 2.28, 2 at 2.35 and 1 at 2.38 Å), 6 V (4 at 2.74 and 2 at 2.85 Å) and 4 Mo (2 at 2.99 and 2 at 3.07 Å)", "B1": "2 B at 1.81 Å (112° apart), 3 V (2 at 2.26 and 1 at 2.46 Å) and 4 Mo at 2.28 Å", "B2": "2 B at 1.80 Å (112° apart) and 7 V (4 at 2.24, 2 at 2.27 and 1 at 2.31 Å)", "B3": "2 B at 1.81 Å (112° apart), 5 V (4 at 2.24 and 1 at 2.30 Å) and 2 Mo at 2.35 Å", "B4": "2 B at 1.80 Å (112° apart), 6 V (4 at 2.25 and 2 at 2.26 Å) and 1 Mo at 2.38 Å"}, "lowest_mixture_of_other_formulas": [{"formula": "VB", "space_group": "Cmcm", "share_of_atoms": 0.5, "formation_energy_eV_per_atom": -0.917, "structure_is_from": "the Materials Project"}, {"formula": "VMoB2", "space_group": "Amm2", "share_of_atoms": 0.5, "formation_energy_eV_per_atom": -0.737, "structure_is_by_analogy": true}], "energy_above_that_mixture_meV_per_atom": 0}, "notes_on_the_results": {"notes": ["The relaxed crystal is itself among the listed phases, one built by analogy with a form of V₃ReB₄.", "No lower state came from starting with parallel or opposed spins."]}, "run_times": {"relaxation_and_ground_state": ["The learned potential PET-OMat, first guess at the structure, which DFT may not use (8 atoms): 19 s on 4 vCPUs (Intel Xeon).", "r²SCAN single point, 9 runs (8 atoms): from 5 s (384 k-points, light settings) to 15 s (384 k-points, spin-polarised, light settings) on 4 vCPUs (AMD EPYC), summing to 1.8 min.", "r²SCAN single point, 2 runs (16 atoms, 192 k-points, spin-polarised, light settings): 12 to 20 s each on 16 vCPUs (AMD EPYC).", "r²SCAN relaxation (8 atoms, 486 k-points, 6 steps): 9 s on 16 vCPUs (AMD EPYC).", "r²SCAN single point with band energies (8 atoms, 616 k-points, bands at 478 k-points): 9 s on 16 vCPUs (AMD EPYC).", "Together these used 22 vCPU-minutes."]}}